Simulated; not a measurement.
{"formula": "CaLaFeO4", "space_group": "I4mm", "property": "magnetic ordering temperature, exchange couplings and magnons", "method": {"name": "r²SCAN linear response, with a classical Monte Carlo", "program": "The DFT code and UppASD 6.0.2", "known_error": "On insulators it came within a fifth of the measured ordering temperature for 10 of 16 in our first test, but within a quarter for only 3 of 11 in a second, where it gave 0.5 to 5 times the measured one."}, "notes": ["The spins are turned slightly, with all the electrons free to relax, and the energy is mapped on E = −Σ J e·e over pairs of unit vectors, so a positive J favours parallel spins.", "The response is on a k-mesh of 162 points, with 152 empty bands and a smearing of 0.05 eV.", "The response leaves out the U with which the crystal was relaxed.", "The Curie–Weiss temperature is much rougher than an ordering temperature, and can have the wrong sign where couplings compete.", "A coupling's neighbours are the number of such pairs that an atom of its first site has, on average.", "With the same couplings, quantum spins S would have mean-field and Curie–Weiss temperatures (S + 1)/S times as large as these classical ones.", "For Cr, Mn, Fe and Ni, r²SCAN's couplings are about 1.1 to 1.7 times too strong (judging by Alaei et al., arXiv:2504.15764). Classical spins order too low, which partly hides that in the temperature.", "An element's sites are numbered as they come in the structure.", "The remaining notes are on the crystal's structure and ground state.", "In our tests on oxides, the gap in r²SCAN with a U missed measured ones by 0.5 eV on average, and was about as often too wide as too narrow.", "r²SCAN+U can choose the wrong magnetic order, or give one to a crystal that really has none."], "caution": "Some of these results are doubtful; see the notes after them.", "structure": {"cell": {"a": 3.84, "c": 12.389}, "sites": [["Ca", "2a", 0, 0, 0], ["La", "2a", 0, 0, 0.2845], ["Fe", "2a", 0, 0, 0.6307], ["O", "2a", 0, 0, 0.4708], ["O", "2a", 0, 0, 0.8172], ["O", "4b", 0, 0.5, 0.144]], "relaxed_in": "r²SCAN+U (U = 2.5 eV on Fe)", "starting_structure": "a calculated one from the Alexandria database"}, "values": {"neel_temperature_K": 403, "mean_field_temperature_K": 908, "curie_weiss_temperature_K": -828, "model_keeps_the_order": true, "magnon_bandwidth_meV": 104, "fastest_magnon_speed_km_per_s": 43, "mean_spins_with_what_they_induce_μB": {"Fe": 4.69}, "chief_couplings": [{"pair": "Fe–Fe", "distance_Å": 3.84, "neighbours": 4, "spins": "opposed", "J_meV": -55.5}, {"pair": "Fe–Fe", "distance_Å": 5.43, "neighbours": 4, "spins": "parallel", "J_meV": 0.8}, {"pair": "Fe–Fe", "distance_Å": 6.76, "neighbours": 8, "spins": "half opposed", "J_meV": -0.34}, {"pair": "Fe–Fe", "distance_Å": 7.68, "neighbours": 4, "spins": "parallel", "J_meV": 2.2}]}, "measured": ["Measured on LaCaFeO4 (phase not stated): Néel temperature 373 K."], "ground_state": {"method": "r²SCAN+U", "program": "dft", "energy_above_hull_meV_per_atom": 61, "magnetic_order": "antiferromagnetic"}, "notes_on_the_results": {"notes": ["In this calculation it is an insulator. The moment on O1 (0.13 μB) counts as induced, and not as a spin.", "All of one atom's couplings add up to: Fe +235 meV. In such a sum each counts as positive where it favours this order. The model fades them out between 7 and 14 Å, and each sum is of the faded ones, though the chief couplings are given whole. In the model, parallel spins lie 224 meV per spin above this order, with the structure held.", "In the model this order is stable against every small turn, so no spiral, canting or other order lies lower.", "In one direction its order has next to no stiffness, since its layers or chains are hardly coupled or since couplings cancel, and a lone layer or chain of such spins never quite orders. So the Monte Carlo's figure is only an estimate: the temperature at which the order spreads across the finite sample that was simulated, or across one of its layers. Whether and where the real crystal orders would depend on its anisotropy and on quantum fluctuations, which are left out.", "The magnons are from linear spin-wave theory without anisotropy. The long waves' speed in the slowest direction couldn't be settled."]}, "run_times": {"this_property": ["r²SCAN single point (14 atoms, 96 k-points, spin-polarised, light settings): 13 s on 4 vCPUs (AMD EPYC).", "r²SCAN single point with exchange couplings (14 atoms, 162 k-points, spin-polarised): 3.0 min on 16 vCPUs (AMD EPYC).", "UppASD, classical Heisenberg Monte Carlo temperature scan with the model's ground state and spin waves (2 spins and 126 couplings per cell, supercells of some thousands of spins): 48 s on 16 vCPUs (AMD EPYC).", "Together these used 62 vCPU-minutes."]}}